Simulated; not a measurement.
{"material": "amorphous SiO₂/largely crystalline HfO₂ with an oxide layer of 50% Be and 50% P, at 3.6×10¹⁴ cations/cm²", "family": "thinner and thicker dipole layers between amorphous silica and largely crystalline hafnia", "design": {"dopant": "P", "codopant": "Be", "share": 50, "cations": 4}, "added_cations_1e14_per_cm2": {"Be": 1.81, "P": 1.81}, "method": "Learned potentials made this structure. NEP89 quenched the two films, and PET-MAD relaxed them, and then, with every mass set to 25 u, melted the middle of the stack at 5000 K, held it at 3200 K for 4.5 ps, cooled it to 1400 K in 9 ps and then to 100 K, and relaxed it. r²SCAN at 500 eV (PAW, Γ point, dipole correction) then relaxed it for up to 12 steps, towards 0.12 eV/Å. Atoms tagged 0 stayed where the potentials put them, and those tagged 2 moved as one body. The undoped stacks' and crystalline oxides' values were calculated beforehand in the DFT code, with the same PAW files. A threshold shift is the vacuum step of a blank, which is the same stack with a layer of HfO₂, less this stack's. In trials with P alone, at eight cations a cell, no chain of bonds joined the silica to the hafnia in 3 of 16 cells. The shift of such a cell is that of two separate faces with the oxide between them, and not of a bonded gate stack. The blank's layer has as many cations as this one. What HSE06 adds to the blank is taken from a blank with eight. No cell was tested for whether bonds still join the silica to the hafnia.", "check_against_measurements": "At this dose the method failed its check. With La, Al and Y, mean shifts from the blank were 0.165 V off, where predicting no shift gives 0.166, though the three came out in the measured order. From the stack with no layer, which wasn't the check's zero, they were 0.05 V off. The measured values were interpolated or scaled from other doses, and the other elements and quantities are unchecked at this one. No measured shift was compared for Be. No measured shift was compared for P.", "limits": "There is no silicon channel, gate metal or fixed charge, and the layer was put at the interface by hand. The potentials have no explicit long-range electrostatics. PET-MAD's energies favour large dipoles more than r²SCAN's do, so it probably exaggerates differences between layers. The slab's free faces can set its gap. The melt's height is fixed by an assumed volume for each oxide, which the added thickness mostly repeats.", "note": "This is one small glass. Its step scatters from glass to glass by 0.6 to 1.2 V, depending on the layer, so only the mean of many is a prediction. A state's shares are as the DFT code divides it among the atoms, and another division would give other shares.", "zero_of_the_shifts": "The blank only adds HfO₂ to HfO₂, which should shift nothing, yet its vacuum step lies 0.21 ± 0.05 V from that of the stack with no layer, for an unknown cause. So the zero of these shifts is unsure by about that much, and those from the blank were mostly more negative than the measured ones. This layer's mean shift is negative from the blank and positive from the stack with no layer, so the calculation doesn't show which way it moves a threshold.", "threshold_shift_of_all_cells_V": {"mean": -0.17, "standard_error": 0.089, "cells": 127, "mean_from_the_stack_with_no_layer": 0.041}, "r2SCAN": {"vacuum_step_hafnia_less_silica_eV": 0.75, "slab_gap_eV": 2.791, "highest_filled_state_shares": {"O": 0.95, "Si": 0.0, "Hf": 0.05, "P": 0.0, "Be": 0.0}, "lowest_empty_state_shares": {"O": 0.56, "Si": 0.44, "Hf": 0.0, "P": 0.0, "Be": 0.0}, "threshold_shift_V": -2.197, "largest_force_left_eV_per_angstrom": 0.098, "dopants": {"Be": {"effective_coordination_number": 3.79, "oxygen_bond_angstrom": 1.646, "share_of_its_oxygens_on_Si": 0.25, "share_of_its_oxygens_on_Hf": 0.75}, "P": {"effective_coordination_number": 3.96, "oxygen_bond_angstrom": 1.539, "share_of_its_oxygens_on_Si": 0.25, "share_of_its_oxygens_on_Hf": 0.5}}, "Si_O_Si_bridges": 42, "oxygens_on_one_Si": 11, "O_O_bonds": 0}, "structure_from_the_learned_potentials": {"cell_angstrom": [10.5, 10.5, 28.0], "elements": "O Si O O O O Si O O O Si O O Si O O Si Si Si O O Si O O O Si Si O Si O O O Si O O Si Si O O Si O Si O Si O O O O Si Si O O Si O O Si O O Si O O O O O O O Si O O O Si O O O Hf O O O O O Hf O O Hf O O Hf O O O Hf O O O Hf O O O Hf O Hf O O O O O O O O O O O Hf O O Hf Hf Hf O O Hf O O Hf Hf Hf Hf Hf Hf Hf O O O Hf Hf Hf O O O O O O Hf O O O P O O P O Be Be O O", "tags": "01001000101100110111010010110011010010011000100000010010000101110110111111221222111211221221211221211122211212222211212222212122211111112111121211111111111", "positions_angstrom": [[7.891, 5.193, 6.506], [9.315, 1.787, 10.631], [6.822, 0.282, 8.235], [1.609, 0.13, 8.186], [2.109, 1.148, 10.32], [0.536, 1.276, 6.064], [8.693, 3.921, 7.17], [8.406, 7.182, 8.207], [3.905, 8.564, 11.461], [0.491, 7.145, 8.099], [8.825, 4.672, 10.296], [7.811, 1.693, 10.045], [2.058, 3.404, 5.556], [9.74, 7.282, 9.146], [9.705, 6.061, 10.264], [6.422, 8.754, 10.409], [4.563, 2.6, 8.444], [2.413, 7.915, 11.545], [5.101, 4.591, 15.976], [7.317, 4.998, 10.813], [5.439, 8.671, 7.939], [10.061, 9.339, 11.456], [3.94, 5.146, 5.417], [1.858, 6.798, 5.826], [4.822, 5.609, 9.998], [4.308, 0.776, 6.116], [5.829, 5.313, 11.383], [1.19, 8.978, 11.573], [6.03, 9.64, 9.089], [7.02, 7.79, 6.033], [5.818, 9.283, 13.047], [4.089, 1.236, 12.078], [7.302, 1.797, 8.502], [9.712, 8.685, 9.976], [4.41, 7.724, 5.671], [0.564, 7.515, 6.503], [5.657, 9.981, 14.525], [9.622, 7.086, 5.875], [4.414, 2.258, 5.367], [3.745, 1.106, 10.539], [9.753, 0.483, 11.507], [1.221, 1.483, 8.988], [6.127, 2.892, 8.542], [3.434, 6.524, 6.153], [6.643, 8.321, 18.029], [3.928, 3.719, 7.49], [5.436, 10.142, 5.758], [4.317, 1.161, 7.707], [8.194, 6.815, 6.626], [3.628, 3.622, 5.901], [8.135, 2.38, 7.218], [2.327, 6.835, 12.688], [0.884, 2.815, 6.485], [3.536, 6.479, 7.763], [10.173, 1.617, 9.281], [1.424, 10.497, 6.564], [8.848, 4.271, 8.73], [2.868, 0.084, 5.828], [5.616, 8.594, 6.322], [9.439, 3.365, 11.122], [0.703, 9.109, 6.245], [3.164, 6.084, 18.984], [1.348, 4.346, 14.118], [4.762, 0.019, 9.841], [10.112, 3.799, 6.396], [4.008, 2.61, 9.919], [3.636, 6.362, 9.316], [1.507, 2.741, 8.001], [5.228, 4.132, 12.259], [9.16, 8.723, 12.634], [5.504, 8.379, 11.754], [2.452, 7.045, 10.083], [6.823, 6.08, 18.993], [5.678, 1.136, 14.318], [10.301, 0.676, 21.104], [8.554, 10.059, 20.817], [0.088, 0.85, 18.932], [6.802, 9.737, 22.628], [8.552, 7.336, 20.625], [8.549, 2.086, 20.617], [2.049, 3.21, 15.51], [4.204, 9.582, 15.213], [0.142, 3.639, 18.718], [5.05, 8.59, 22.206], [10.182, 6.246, 18.931], [6.597, 4.933, 15.343], [1.55, 8.592, 22.209], [1.55, 4.813, 20.819], [1.971, 9.664, 16.581], [5.05, 10.06, 20.814], [8.55, 3.337, 22.203], [9.017, 4.751, 14.785], [8.551, 4.811, 20.817], [2.961, 1.939, 14.414], [8.45, 7.186, 18.32], [3.302, 2.045, 22.573], [3.305, 7.296, 22.582], [5.822, 6.805, 12.055], [6.801, 5.925, 21.108], [3.392, 1.258, 18.88], [8.876, 8.36, 14.595], [0.988, 1.761, 16.58], [5.048, 4.812, 20.818], [6.797, 7.297, 22.576], [6.8, 2.045, 22.571], [5.236, 3.066, 16.561], [6.999, 9.401, 15.29], [5.047, 7.337, 20.622], [2.495, 3.726, 17.495], [5.048, 2.086, 20.617], [10.297, 2.043, 22.576], [1.55, 10.061, 20.816], [3.3, 0.676, 21.102], [1.547, 7.339, 20.627], [10.354, 6.972, 14.395], [8.727, 2.72, 18.522], [8.552, 8.589, 22.208], [1.662, 6.245, 14.456], [3.299, 9.738, 22.629], [1.547, 2.088, 20.619], [5.049, 3.337, 22.203], [10.302, 9.736, 22.632], [10.298, 7.294, 22.585], [1.36, 5.339, 18.265], [10.3, 5.927, 21.111], [1.614, 2.164, 18.535], [1.549, 3.339, 22.205], [6.802, 0.674, 21.101], [3.299, 5.927, 21.11], [5.033, 7.013, 18.464], [9.172, 9.112, 17.9], [7.507, 2.67, 15.173], [5.885, 0.807, 16.772], [4.499, 2.563, 13.43], [7.337, 10.077, 17.427], [5.339, 1.956, 18.427], [6.8, 4.485, 22.631], [8.724, 6.983, 16.288], [9.842, 9.824, 15.258], [6.834, 3.142, 18.831], [6.684, 0.534, 19.056], [10.3, 4.484, 22.633], [0.01, 10.463, 17.008], [3.298, 4.485, 22.633], [4.012, 8.554, 17.501], [8.394, 4.13, 17.044], [3.22, 8.849, 16.238], [2.816, 7.559, 15.518], [3.935, 4.354, 14.85], [7.921, 4.083, 15.58], [4.809, 5.8, 16.942], [9.771, 5.945, 15.616], [6.199, 1.928, 15.725], [0.787, 5.629, 16.386], [8.727, 1.16, 17.231]]}, "structure_after_r2SCAN": {"cell_angstrom": [10.5, 10.5, 28.0], "elements": "O Si O O O O Si O O O Si O O Si O O Si Si Si O O Si O O O Si Si O Si O O O Si O O Si Si O O Si O Si O Si O O O O Si Si O O Si O O Si O O Si O O O O O O O Si O O O Si O O O Hf O O O O O Hf O O Hf O O Hf O O O Hf O O O Hf O O O Hf O Hf O O O O O O O O O O O Hf O O Hf Hf Hf O O Hf O O Hf Hf Hf Hf Hf Hf Hf O O O Hf Hf Hf O O O O O O Hf O O O P O O P O Be Be O O", "tags": "01001000101100110111010010110011010010011000100000010010000101110110111111221222111211221221211221211122211212222211212222212122211111112111121211111111111", "positions_angstrom": [[7.891, 5.193, 6.506], [9.328, 1.783, 10.636], [6.822, 0.282, 8.235], [1.609, 0.13, 8.186], [2.136, 1.173, 10.312], [0.536, 1.276, 6.064], [8.693, 3.921, 7.17], [8.406, 7.182, 8.207], [4.092, 8.817, 11.726], [0.491, 7.145, 8.099], [8.881, 4.684, 10.293], [7.826, 1.701, 10.038], [2.058, 3.404, 5.556], [9.74, 7.282, 9.146], [9.787, 6.049, 10.232], [6.481, 8.77, 10.381], [4.563, 2.6, 8.444], [2.629, 8.142, 11.536], [5.802, 4.606, 15.901], [7.402, 5.099, 10.784], [5.439, 8.671, 7.939], [10.202, 9.353, 11.45], [3.94, 5.146, 5.417], [1.858, 6.798, 5.826], [4.919, 5.706, 9.976], [4.308, 0.776, 6.116], [5.916, 5.393, 11.359], [1.35, 9.133, 11.537], [6.03, 9.64, 9.089], [7.02, 7.79, 6.033], [6.274, 9.34, 13.022], [4.22, 1.295, 12.078], [7.302, 1.797, 8.502], [9.789, 8.677, 9.985], [4.41, 7.724, 5.671], [0.564, 7.515, 6.503], [6.232, 10.046, 14.504], [9.622, 7.086, 5.875], [4.414, 2.258, 5.367], [3.778, 1.137, 10.568], [9.778, 0.473, 11.49], [1.221, 1.483, 8.988], [6.127, 2.892, 8.542], [3.434, 6.524, 6.153], [7.318, 8.347, 17.976], [3.928, 3.719, 7.49], [5.436, 10.142, 5.758], [4.317, 1.161, 7.707], [8.194, 6.815, 6.626], [3.628, 3.622, 5.901], [8.135, 2.38, 7.218], [2.541, 6.892, 12.483], [0.884, 2.815, 6.485], [3.536, 6.479, 7.763], [10.175, 1.619, 9.273], [1.424, 10.497, 6.564], [8.848, 4.271, 8.73], [2.868, 0.084, 5.828], [5.616, 8.594, 6.322], [9.462, 3.364, 11.111], [0.703, 9.109, 6.245], [3.892, 6.074, 18.919], [2.092, 4.387, 13.949], [4.764, 0.026, 9.827], [10.112, 3.799, 6.396], [4.012, 2.629, 9.912], [3.8, 6.549, 9.294], [1.507, 2.741, 8.001], [5.372, 4.156, 12.17], [9.436, 8.65, 12.658], [5.684, 8.466, 11.826], [2.78, 7.502, 9.982], [7.538, 6.097, 18.93], [6.223, 1.194, 14.225], [11.03, 0.698, 21.044], [9.283, 10.082, 20.757], [0.804, 0.834, 18.872], [7.531, 9.76, 22.569], [9.281, 7.358, 20.565], [9.278, 2.108, 20.558], [2.582, 3.338, 15.534], [4.794, 9.662, 15.205], [0.857, 3.657, 18.692], [5.78, 8.612, 22.146], [10.905, 6.284, 18.843], [7.293, 4.91, 15.22], [2.279, 8.614, 22.15], [2.279, 4.835, 20.76], [2.591, 9.657, 16.547], [5.779, 10.083, 20.755], [9.279, 3.359, 22.144], [9.715, 4.707, 14.701], [9.28, 4.833, 20.758], [3.486, 1.945, 14.568], [9.146, 7.221, 18.304], [4.031, 2.067, 22.513], [4.034, 7.318, 22.522], [5.891, 6.864, 12.068], [7.53, 5.947, 21.049], [4.108, 1.277, 18.818], [9.438, 8.342, 14.652], [1.575, 1.836, 16.547], [5.777, 4.834, 20.758], [7.526, 7.319, 22.517], [7.529, 2.067, 22.512], [5.972, 3.108, 16.525], [7.585, 9.425, 15.218], [5.776, 7.359, 20.562], [3.205, 3.73, 17.475], [5.777, 2.108, 20.558], [11.026, 2.066, 22.516], [2.279, 10.084, 20.757], [4.029, 0.698, 21.043], [2.276, 7.361, 20.567], [10.94, 6.975, 14.382], [9.43, 2.748, 18.474], [9.281, 8.611, 22.148], [2.249, 6.283, 14.342], [4.028, 9.76, 22.57], [2.276, 2.111, 20.56], [5.778, 3.359, 22.144], [11.031, 9.758, 22.573], [11.027, 7.316, 22.526], [2.069, 5.347, 18.233], [11.029, 5.949, 21.052], [2.32, 2.158, 18.5], [2.278, 3.361, 22.146], [7.531, 0.696, 21.042], [4.028, 5.949, 21.05], [5.741, 7.02, 18.4], [9.836, 9.131, 17.814], [8.184, 2.637, 15.075], [6.553, 0.832, 16.68], [4.881, 2.553, 13.429], [7.989, 10.11, 17.373], [6.04, 1.992, 18.371], [7.529, 4.507, 22.571], [9.369, 6.933, 16.275], [10.455, 9.819, 15.2], [7.549, 3.153, 18.791], [7.366, 0.551, 18.989], [11.029, 4.506, 22.574], [0.653, 10.509, 16.939], [4.028, 4.507, 22.573], [4.636, 8.504, 17.416], [9.079, 4.097, 16.947], [3.838, 8.854, 16.176], [3.441, 7.608, 15.368], [4.602, 4.333, 14.826], [8.605, 4.044, 15.485], [5.548, 5.848, 16.835], [10.406, 5.92, 15.557], [6.842, 1.969, 15.645], [1.496, 5.511, 16.285], [9.393, 1.186, 17.186]]}, "run_times": ["melt and quench of 2 cells with the learned potential PET-MAD, 64 runs (155 atoms): 3,953 to 5,178 s each on 4 vCPUs (AMD EPYC).", "r²SCAN relaxation, 128 runs (155 atoms): 99 to 904 s each on 16 vCPUs (AMD EPYC, Intel Xeon).", "HSE06 single point, 3 runs (155 atoms): 358 to 512 s each on 16 vCPUs (AMD EPYC)."]}